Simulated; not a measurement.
{"formula": "Cs2H2Cl3F", "space_group": "Fmm2", "property": "spin–orbit splittings at the band edges", "method": {"name": "r²SCAN with spin–orbit coupling", "program": "dft", "known_error": "In our tests on 11 semiconductors with no atom heavier than tellurium, r²SCAN's split-off energies were typically 5% under the measured ones (in Carrier and Wei, arXiv:cond-mat/0403409), while its gaps are usually too narrow, and its spin splittings have had only one test against measurement (Sakano et al., arXiv:1205.3005)."}, "notes": ["The bands, and so the gap, were made self-consistent with spin–orbit coupling, with no atom moved.", "The remaining notes are on the crystal's structure and ground state.", "The gap of a halide in r²SCAN+rVV10 is typically 25 to 35% too narrow, by our tests."], "structure": {"cell": {"a": 8.577, "b": 9.856, "c": 10.205}, "sites": [["Cs", "8b", 0.25, 0.25, 0], ["H", "4a", 0, 0, 0.1946], ["H", "4a", 0, 0, 0.7469], ["Cl", "4a", 0, 0, 0.3762], ["Cl", "8c", 0, 0.1569, 0.7498], ["F", "4a", 0, 0, 0.0978]], "relaxed_in": "r²SCAN+rVV10", "starting_structure": "a calculated one from the Open Quantum Materials Database"}, "values": {"r²SCAN_gap_without_the_coupling_eV": 5.56, "r²SCAN_gap_with_the_coupling_eV": 5.55, "valence_top_at": "Γ", "conduction_bottom_at": "Γ", "valence_spin_splitting_meV": 0, "valence_spin_splitting_coefficient_α_eV_Å": "under 0.05", "conduction_spin_splitting_meV": 0, "conduction_spin_splitting_coefficient_α_eV_Å": "under 0.05"}, "ground_state": {"method": "r²SCAN+rVV10", "program": "dft", "energy_above_hull_meV_per_atom": 23, "magnetic_order": "none"}, "notes_on_the_results": {"notes": ["Without the coupling, neither edge is a threefold level that lies clear of the other bands, so no split-off energy is given.", "Spins at the valence edge: the band's two branches lie within 1 meV of each other. Near Γ they have no splitting that is linear in k, or one with a coefficient under 0.05 eV Å. The fit gives about 0.034, which is too small to be resolved here.", "Spins at the conduction edge: the band's two branches lie within 1 meV of each other. Near Γ they have no splitting that is linear in k, or one with a coefficient under 0.05 eV Å. The fit gives about 0.019, which is too small to be resolved here."]}, "run_times": {"this_property": ["r²SCAN single point, 2 runs (8 atoms): 9 s (4×4×4 k-mesh) and 14 s (6×6×6 k-mesh) on 4 vCPUs (Intel Xeon).", "r²SCAN single point with band energies, 2 runs (8 atoms, 4×4×4 k-mesh): 11 s (bands at 4 k-points) and 22 s (bands at 66 k-points) on 4 vCPUs (Intel Xeon).", "r²SCAN+SOC single point with band energies (8 atoms, 4×4×4 k-mesh, with a search for the band edges over many further k-points): 17 s on 16 vCPUs (Intel Xeon).", "Together these used 8.3 vCPU-minutes."]}}